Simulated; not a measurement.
{"molecule": "Co(CO)2(NO)(NCMe)", "what": "The cross section and rate for the ionisation of (acetonitrile)dicarbonyl(nitrosyl)cobalt by electrons, with its polarisability, in the gas", "formula": "C4H3CoN2O3", "ligands": {"CO": "carbonyl", "NO": "nitrosyl", "NCMe": "acetonitrile"}, "about": "Each species is calculated as one molecule in vacuum, in its lowest form found. Molecules are chosen to fill series, and some have never been made.", "series": ["The ions of Co(CO)2(NO)L (L neutral), in the gas"], "method": {"structure": "The lowest form found of the neutral, a singlet, from starts that the learned potential OrbMol-v2 proposed. It was relaxed in ωB97X-D3(BJ), in PySCF.", "cross_section": "The binary-encounter-Bethe (BEB) model of Kim and Rudd (Phys. Rev. A 50, 3954), a formula with no fitted constant, on the binding and kinetic energies of Hartree–Fock orbitals from PySCF 2.15.1. Those are in def2-TZVP. The level with the largest share (73%) of the orbital that ωB97X-D3(BJ)'s ion lacks is moved to ωB97M-V's vertical ionisation energy, as is any that lies above that, and the others keep Hartree–Fock's energies, which are often too deep. The rates depend strongly on those levels, so they're rougher than the peak. It's the total over all the ions that a collision gives, but leaves out excitation followed by autoionisation. Orbitals of like energies are listed together. Atoms beyond Ne have that basis uncontracted, and SBKJC core potentials, after Huo and Kim (Chem. Phys. Lett. 319, 576). Ionisation from those cores is left out.", "on_G₀W₀'s_levels": "The same sum, on ωB97X-D3(BJ)'s orbitals in that basis, with their binding energies from PySCF's G₀W₀ (density-fitted, by analytic continuation), and with no level moved. Each estimates a band of the photoelectron spectrum, without spin–orbit coupling, though beyond about 20 eV a real band often breaks up into satellites. Levels that DFT puts deeper than 40 eV only keep DFT's energies, and are marked so. A level's make-up is Löwdin's, in the free atoms' orbitals. Each spin has levels of its own, which only roughly stand for the ion's multiplets.", "dipole_and_polarisability": "ωB97M-V without its VV10 term, in PySCF, with all electrons in x2c-TZVPPall and diffuse functions. The polarisability is the electronic part alone, from the dipole in small static fields."}, "checks_against_measurements": ["On 1 measured peak cross section of a transition metal's compound, BEB on Hartree–Fock's levels is off by 0.30 Å² (2.0%), but that is too few to judge. BEB on G₀W₀'s levels is off by 9.7%.", "The rates, and the cross sections away from the peak, aren't checked.", "On 23 measured first photoelectron bands of transition metals' compounds (mostly closed shells), G₀W₀ is off by a mean of 0.25 eV (2.6%) and at most 0.7 eV, which passes the limit of 5% that was set beforehand. Their deeper levels aren't checked.", "On 16 measured polarisabilities (of hydrides, halides, three metallocenes and OsO4), ωB97M-V is off by a mean of 0.31 Å³ (3.6%), which passes the limit of 6% that was set beforehand, as do its trends. It had no case like this one, so this counts as unchecked."], "doubts": ["Some of these results are doubtful; see the notes after them."], "vertical_ionisation_energy_eV": {"ωB97M-V": 6.94, "PBE0-D3(BJ)": 7.1, "r²SCAN-D4": 7.36, "B2GP-PLYP-D3(BJ)": 7.76}, "Hartree–Fock_orbitals_[binding_eV,kinetic_eV,electrons]": [[6.5, 58.4, 1, "moved to the ionisation energy"], [8.9, 74.5, 1, "moved to the ionisation energy"], [9.0, 70.5, 1], [12.4, 75.2, 1], [12.6, 63.8, 1], [12.8, 163.0, 1], [13.2, 157.6, 1], [13.5, 107.7, 1], [13.6, 84.8, 1], [14.7, 53.5, 2], [14.7, 64.6, 2], [14.9, 124.1, 1], [16.1, 111.6, 1], [16.3, 93.0, 1], [16.6, 58.1, 3], [17.1, 55.9, 2], [17.4, 130.0, 2], [17.7, 58.6, 3], [18.1, 55.9, 2], [18.2, 29.9, 3], [18.2, 35.8, 1], [18.3, 53.1, 1], [18.3, 96.9, 1], [18.9, 48.2, 1], [19.0, 83.9, 1], [19.4, 107.8, 1], [19.8, 143.7, 1], [20.5, 44.7, 1], [20.9, 73.3, 1], [21.7, 88.5, 1], [21.9, 70.1, 3], [22.4, 86.3, 1], [26.0, 72.2, 1], [29.4, 38.3, 2], [35.2, 60.8, 2], [38.3, 72.7, 1], [40.7, 77.5, 5], [76.5, 113.4, 3], [85.4, 116.1, 2], [86.7, 116.6, 1], [120.5, 60.0, 1], [128.3, 61.0, 1], [308.7, 436.0, 8], [424.6, 602.0, 4], [560.9, 794.4, 6]], "BEB_cross_section_Å²": {"8 eV": 0.197, "10 eV": 0.621, "12 eV": 1.05, "15 eV": 1.8, "20 eV": 3.94, "30 eV": 8.75, "50 eV": 13.7, "70 eV": 15.6, "100 eV": 16.2, "200 eV": 14.2, "500 eV": 9.14, "1000 eV": 5.77}, "its_peak": {"eV": 98, "Å²": 16.2}, "BEB_rate_coefficient_for_Maxwellian_electrons_m³_per_s": {"kT = 2 eV": {"value": 6.7e-16, "with_the_methods'_highest_and_lowest_ionisation_energies": [4.3e-16, 6.7e-16]}, "kT = 3 eV": {"value": 3.5e-15, "with_the_methods'_highest_and_lowest_ionisation_energies": [2.6e-15, 3.5e-15]}, "kT = 5 eV": {"value": 1.8e-14, "with_the_methods'_highest_and_lowest_ionisation_energies": [1.5e-14, 1.8e-14]}, "kT = 10 eV": {"value": 9.1e-14, "with_the_methods'_highest_and_lowest_ionisation_energies": [8.5e-14, 9.1e-14]}}, "on_G₀W₀'s_levels": {"G₀W₀_levels_[binding_eV,kinetic_eV,electrons,make-up]": [[7.2, 94.7, 1, "32% N 2p, 30% O 2p"], [7.3, 86.6, 1, "35% N 2p, 34% O 2p"], [7.3, 153.0, 1, "66% Co 3d"], [8.0, 159.2, 3, "69% Co 3d"], [8.3, 171.1, 2, "68% Co 3d"], [9.1, 186.0, 2, "83% Co 3d"], [13.6, 43.6, 4, "50% N 2p, 34% C 2p"], [13.9, 56.1, 2, "49% O 2p, 42% N 2p"], [14.3, 60.5, 1, "36% C 2s, 27% C 2p"], [14.4, 89.0, 1, "31% Co 3d, 23% C 2s"], [14.8, 59.5, 1, "22% N 2p, 20% C 2p"], [14.9, 74.2, 1, "32% O 2p"], [15.5, 57.0, 9, "60% O 2p, 22% C 2p"], [15.5, 60.8, 1, "37% N 2p, 35% O 2p"], [15.5, 68.5, 1, "32% O 2p, 24% N 2p"], [15.7, 53.9, 1, "62% O 2p, 31% C 2p"], [16.2, 52.1, 1, "26% N 2p, 24% O 2p"], [16.5, 60.4, 1, "38% O 2p, 21% N 2p"], [16.9, 27.8, 4, "62% C 2p, 26% H 1s"], [18.3, 44.5, 2, "45% C 2p"], [18.7, 70.0, 3, "51% O 2p"], [18.9, 64.1, 1, "42% O 2p, 24% C 2s"], [19.8, 72.6, 1, "36% N 2s, 20% O 2s"], [21.4, 74.7, 1, "40% N 2s, 22% O 2s"], [25.8, 39.6, 2, "48% C 2s, 24% C 2p"], [29.8, 61.7, 2, "43% N 2s, 29% C 2s"], [33.8, 75.3, 1, "48% O 2s, 26% N 2s"], [34.6, 78.5, 5, "56% O 2s"], [67.0, 113.8, 3, "99% Co 3p", "DFT's"], [69.5, 114.9, 3, "99% Co 3p", "DFT's"], [105.2, 60.0, 1, "97% Co 3s", "DFT's"], [107.4, 60.4, 1, "97% Co 3s", "DFT's"], [282.3, 435.3, 8, "99% C 1s", "DFT's"], [394.0, 601.4, 4, "100% N 1s", "DFT's"], [524.7, 793.7, 6, "100% O 1s", "DFT's"]], "BEB_cross_section_Å²": {"8 eV": 0.119, "10 eV": 0.789, "12 eV": 1.5, "15 eV": 2.62, "20 eV": 6.13, "30 eV": 12.2, "50 eV": 18.0, "70 eV": 19.9, "100 eV": 20.4, "200 eV": 17.7, "500 eV": 11.3, "1000 eV": 7.11}, "its_peak": {"eV": 93, "Å²": 20.4}, "BEB_rate_coefficient_for_Maxwellian_electrons_m³_per_s": {"kT = 2 eV": 8.5e-16, "kT = 3 eV": 4.8e-15, "kT = 5 eV": 2.5e-14, "kT = 10 eV": 1.3e-13}, "agreement": "Its first level, at 7.18 eV, is 3% above ωB97M-V's vertical ionisation energy. Its peak is 26% above that on Hartree–Fock's levels, and its rate at kT = 3 eV is 39% above theirs."}, "in_ωB97M-V": {"dipole_moment_D": 7.69, "mean_polarisability_Å³": 16.5}, "atoms_in_ωB97X-D3(BJ)_Å": "Co 0.000 0.000 0.000; C -0.433 -1.162 -1.365; O -0.634 -1.862 -2.242; C -0.754 1.587 -0.560; O -1.152 2.585 -0.941; N 1.627 0.039 0.524; O 2.765 0.091 0.807; C -2.824 -1.333 3.401; C -1.976 -0.905 2.290; N -1.308 -0.571 1.422; H -3.316 -2.283 3.150; H -3.590 -0.570 3.600; H -2.209 -1.471 4.302", "notes_on_the_results": {"doubts": ["In ωB97M-V, Co(CO)2(NO)(NCMe) is a mixture of spins (⟨S²⟩ is 1.09, against 0.00 for a pure singlet), and no energy is corrected for that.", "In ωB97M-V, Co(CO)2(NO)(NCMe)⁺ at the neutral's structure is a mixture of spins (⟨S²⟩ is 1.43, against 0.75 for a pure doublet), and no energy is corrected for that.", "In B2GP-PLYP-D3(BJ), Co(CO)2(NO)(NCMe)⁺ at the neutral's structure slid away from the electronic state that it started in."]}, "run_times": ["ωB97X-D3(BJ) relaxations of a neutral species, with its vibrations, and its single points in four functionals and with spin–orbit coupling, and its ions at that structure, its Hartree–Fock orbitals and its dipole in small fields, in PySCF (13 atoms): 2,917 s on 8 vCPUs (AMD EPYC).", "ωB97X-D3(BJ) single points of a neutral and its cation, with the neutral's Hartree–Fock orbitals and G0W0 levels, in PySCF (13 atoms): 737 s on 8 vCPUs (Intel Xeon)."]}